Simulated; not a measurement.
{"step": "CH2N* → HCN* + H*", "face": "C49-TiSi₂(021)", "about": "Part of a network of reactions for the thermal atomic layer deposition of TiSi2 on itself. The slab was cut from the crystal at rev-vdW-DF2's lattice (a = 3.537, b = 13.585, c = 3.572 Å), and is 8.6 Å thick, with its lowest 56% of atoms held and Si outermost. In rev-vdW-DF2 it had the lowest surface energy, by only 0.1%, of 34 endings of 9 low-index faces that aren't polar, each in its smallest cell, at chemical potentials midway between those of the film's equilibria with its two neighbouring solids. In rev-vdW-DF2's tests of this slab with Cl, CO and an adatom, a finer k-mesh than the energies' moved an energy of adsorption by up to 0.010 eV (0.7%), a wider cell (where the site was the same) by 0.01 eV (0.8%), and more held layers by 0.04 eV (3.3%), where the percentages are of those energies' mean size. By rev-vdW-DF2's static energies this ending would take up more Si even at the film's Si-poor limit, so a lone fragment here binds to a face that would probably be partly covered. The solid TiSi2 of a cycle's reactions is the usual form, against which this one's static energy is -0.015 eV an atom in rev-vdW-DF2. The film is taken to be this form of the crystal, though it may grow in another, or be amorphous.", "method": "Plane-wave PAW DFT in our DFT code. rev-vdW-DF2 made the structures and vibrations, from starts that learned potentials proposed, and r²SCAN+rVV10, optB88-vdW and RPBE are single points on those structures. optB88-vdW is close kin to rev-vdW-DF2, so their agreement shows little, and RPBE has no dispersion, so it binds large fragments too weakly. A star marks what is adsorbed. Each fragment is alone in its cell on a clean face, where a film that grows is crowded and rough. Energies are electronic, with no zero-point energy unless they say so. The slab is Ti30Si60, with its lowest 50 atoms held, in a cell of 1.36 nm² by 25 Å, with a dipole correction. Its k-mesh is 2×2 shifted for structures and 3×3 for energies, which are extrapolated from a Gaussian smearing of 0.2 eV. Each energy had a search for lower electronic states. rev-vdW-DF2's also tested for a magnet, and the other methods have spin only where it found one. Wavenumbers are with the slab held still, so by the reduced mass the stretch of a bond to one of its atoms is too low, by up to about half where that atom is much the lighter. Reactants and products are each at their lowest found, and apart, from runs that aren't among those timed here. Atoms count as bonded within 1.22 times the sum of their covalent radii plus 0.1 Å, and hollows of different stacking aren't told apart.", "search": "The learned potential PET-MAD began 18 scans and 40 guesses with the bonds half made, and refined the lowest, which it also tried at 24 other places. Another learned potential climbed from 32 copies of the lowest tops. DFT tried 2 of the lowest paths, and a lower one may exist. Moves between sites and conformers are taken to be faster than the step. One calculator jumped between all these structures, which is the likely cause of any warning on its trajectory's energy.", "known_errors": ["Against 15 barriers of small molecules on Ru, Rh, Ir and NiAl, derived from measurements (three are those of functionals that match molecular beams, one of them RPBE), the mean absolute error was 0.41 eV (46% of the mean size) in rev-vdW-DF2, 0.50 (55%) in r²SCAN+rVV10, 0.35 (39%) in optB88-vdW and 0.16 (18%) in RPBE. On average rev-vdW-DF2 put the 7 from the gas 0.56 eV (77%) too low, the 5 splittings on the surface 0.29 eV (31%) too low and the 3 recombinations 0.28 eV (22%) too high. In rev-vdW-DF2, 29 differences between them of over 0.2 eV (0.87 on average) were 58% off, and 86% had the right sign. So rev-vdW-DF2 missed our pass mark (0.2 eV and 25%, with differences under 50% off and 85% right in sign). RPBE met it. Trends between faces are barely tested. No measured case had a halogen, a precursor or a large ligand, or was on Mo or a silicide.", "A random 162 steps were searched again on PET-MAD alone, about three times as hard and from another seed. In rev-vdW-DF2 its top was over 0.1 eV lower (about 14% of a typical barrier) in 24, and that much higher in 11. Only 10 of the lower ones were converged saddles that lead to the products, and those were at most 0.5 eV lower.", "As a test of the program alone, VASP made r²SCAN+rVV10 single points on the same structures for 1099 steps of smaller fragments without spin. Its barriers differed from our DFT code's by a mean 0.004 eV (0.6% of their mean size), and by at most 0.03."], "outcome": "The top is a saddle that was converged on DFT's forces, with a negative curvature along its mode. DFT relaxations from its two sides gave the structures before and after it. Those could stop at 0.05 eV/Å, so either may be a shelf and no true minimum.", "top_above_the_reactants_eV": {"rev-vdW-DF2": 0.83, "r²SCAN+rVV10": 0.9, "optB88-vdW": 0.86, "RPBE": 0.91, "range": "0.08 eV, 9% of their mean size (0.07 eV without RPBE)"}, "reaction_energy_eV": {"rev-vdW-DF2": 0.21, "r²SCAN+rVV10": 0.2, "optB88-vdW": 0.21, "RPBE": 0.28, "range": "0.08 eV, 36% of their mean size (0.01 eV without RPBE)", "signs": "agree"}, "rates": {"about": "By transition-state theory, at kT/h over the highest in free energy of the top and the two sides, with no tunnelling, diffusion or count of equivalent paths. Where two fragments meet, a constant is per site, and is to be multiplied by both coverages. The adsorbate's atoms vibrate harmonically on a rigid slab, with imaginary modes and those under 50 cm⁻¹ raised to that, which understates the entropy of what is loosely bound.", "°C": [200, 300, 400], "forward": {"rev-vdW-DF2_zero_point_change_to_the_top_eV": -0.15, "rev-vdW-DF2_prefactor_over_the_top_at_300_°C_per_s": "5.2e+12", "log10_rate_constant_per_s": {"rev-vdW-DF2": [5.4, 6.7, 7.7], "r²SCAN+rVV10": [4.7, 6.2, 7.2], "optB88-vdW": [5.1, 6.5, 7.4], "RPBE": [4.6, 6.1, 7.1], "range": [0.8, 0.6, 0.6], "range_without_RPBE": [0.7, 0.5, 0.5]}}, "backward": {"rev-vdW-DF2_zero_point_change_to_the_top_eV": -0.03, "rev-vdW-DF2_prefactor_over_the_top_at_300_°C_per_s": "6.2e+12", "log10_rate_constant_per_s": {"rev-vdW-DF2": [6.4, 7.5, 8.3], "r²SCAN+rVV10": [5.6, 6.8, 7.7], "optB88-vdW": [6.0, 7.2, 8.1], "RPBE": [6.3, 7.5, 8.3], "range": [0.8, 0.7, 0.6], "range_without_RPBE": [0.8, 0.7, 0.6]}}}, "in_rev-vdW-DF2": {"apart": {"CH2N*": "C to 1 Si and 1 Ti; N to 1 Si and 2 Ti", "HCN*": "C to 1 Si and 1 Ti; N to 1 Si and 2 Ti", "H*": "H to 1 Si"}, "along_the_path": {"before": {"eV_against_the_top_on_the_structures_mesh": -0.83, "parting_C1–H2_Å": 1.1, "bonded": "C to 1 Si and 1 Ti; N to 1 Si and 2 Ti"}, "top": {"eV_against_the_top_on_the_structures_mesh": 0.0, "parting_C1–H2_Å": 1.67, "bonded": "C to 1 Si and 1 Ti; H to 1 Si and 1 Ti; N to 1 Si and 2 Ti"}, "after": {"eV_against_the_top_on_the_structures_mesh": -0.27, "parting_C1–H2_Å": 2.78, "bonded": "C to 1 Si and 1 Ti; H to 1 Si and 1 Ti; N to 1 Si and 2 Ti"}}, "at_the_top": {"bonds_to_the_slab_Å": {"C1–Si(s)": [1.97], "C1–Ti(s)": [2.19], "H2–Si(s)": [1.84], "H2–Ti(s)": [1.85], "N4–Si(s)": [1.81], "N4–Ti(s)": [2.17, 2.19]}, "own_bonds_Å": {"C1–H3": 1.1, "C1–N4": 1.41}, "bader_charge_e": -2.1, "bader_charges_e": {"C1": -0.38, "H2": -0.26, "H3": 0.07, "N4": -1.54}, "work_function_eV": {"clean": 4.95, "with_it": 4.72}, "d_band_centre_of_the_bonded_atoms_when_clean_eV": 1.01, "largest_move_of_a_slab_atom_Å": 0.22, "wavenumbers_cm-1": "831i 283 379 470 504 586 762 905 1020 1137 1404 2994", "structure_Å": "C1 0.00 0.00 0.74; H2 -0.38 1.60 0.45; H3 -0.20 0.26 1.79; N4 1.35 -0.06 0.32; Ti(s) 0.20 0.98 -1.20; Si(s) -1.37 -0.99 -0.27; Si(s) -0.07 3.36 0.04; Ti(s) 2.63 -1.25 -0.99; Si(s) 2.57 1.26 0.16"}}, "run_times": ["a search for a fragment's poses with the learned potential PET-MAD (94 atoms): 222 s on 16 vCPUs (AMD EPYC).", "a search for a step's saddles with the learned potential PET-MAD (94 atoms): 757 s on 16 vCPUs (AMD EPYC).", "rev-vdW-DF2 search for a saddle and its ends in our DFT code, with the learned potential PET-MAD choosing the steps (94 atoms): 696 s on 16 vCPUs (AMD EPYC).", "rev-vdW-DF2 relaxation of a slab in our DFT code (90 atoms): 52 s on 16 vCPUs (Intel Xeon).", "rev-vdW-DF2 single point on a slab in our DFT code, with a search for lower electronic states, 3 runs (90 to 94 atoms): 31 to 307 s each on 16 vCPUs (AMD EPYC, Intel Xeon).", "r²SCAN+rVV10 single point on a slab in our DFT code, with a search for lower electronic states, 2 runs (90 to 94 atoms): 119 to 160 s each on 16 vCPUs (AMD EPYC).", "optB88-vdW single point on a slab in our DFT code, with a search for lower electronic states, 2 runs (90 to 94 atoms): 33 to 150 s each on 16 vCPUs (AMD EPYC, Intel Xeon).", "RPBE single point on a slab in our DFT code, with a search for lower electronic states, 2 runs (90 to 94 atoms): 44 to 48 s each on 16 vCPUs (AMD EPYC).", "searches for saddles and their ends with a learned potential, and not DFT (94 atoms): 23 s on one shared H100.", "rev-vdW-DF2 force constants of an adsorbate by finite differences in our DFT code (94 atoms): 652 s on 16 vCPUs (Intel Xeon)."]}